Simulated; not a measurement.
{"formula": "Sc12Co6Sb", "space_group": "Im-3", "property": "electric field gradients and quadrupole couplings", "method": {"name": "r²SCAN", "program": "dft", "known_error": "In our tests on 74 crystals, none a known magnet or with a U, 83 quadrupole couplings lay typically 10% from the measured ones, but small ones can be far off, and in four salts with nearly degenerate d orbitals Fe's Mössbauer splittings were mostly 1.6 to 3 times too large."}, "notes": ["The gradients are for atoms at rest. Vzz is the tensor's principal value of largest size. A coupling is the size of eQVzz/h, for the isotope's tabulated quadrupole moment Q (Stone, IAEA, INDC(NDS)-0833, 2021).", "Spin–orbit coupling is left out, which can move the gradients at and beside Sb. In our tests it moved some heavy elements' by next to nothing, and Bi's in Bi₂Se₃ by over half.", "The gradients are those of the magnetic state, whose order, uneven filling of the orbitals or slight distortion can give a site a gradient or an asymmetry that the structure's symmetry forbids. Where it makes a site's atoms differ, the largest is given. An NQR line leaves out the hyperfine field of that order, which would split it.", "The remaining notes are on the crystal's structure and ground state.", "r²SCAN puts the magnetic metals Cr, Fe and Co too low in energy beside many of their compounds, so one that has been made can seem unstable, most of all where that element is among its competing phases."], "caution": "Some of these results are doubtful; see the notes after them.", "structure": {"cell": {"a": 8.984}, "sites": [["Sc", "24g", 0, 0.1996, 0.2981], ["Co", "12e", 0.1189, 0, 0.5], ["Sb", "2a", 0, 0, 0]], "relaxed_in": "r²SCAN", "starting_structure": "a calculated one from the Alexandria database"}, "values": {"sites": {"Sc": {"Vzz_1e21_V_per_m2": -2.53, "asymmetry": 0.19, "Vzz_axis": "at 80° to its shortest bond (to Co)", "isotope": "45Sc", "quadrupole_coupling_size_MHz": 13.4, "highest_NQR_line_MHz": 2.87}, "Co": {"Vzz_1e21_V_per_m2": 5.98, "asymmetry": 0.72, "isotope": "59Co", "quadrupole_coupling_size_MHz": 60.7, "highest_NQR_line_MHz": 12.3}, "Sb": {"Vzz_1e21_V_per_m2": 0.0}}}, "ground_state": {"method": "r²SCAN", "program": "dft", "energy_above_hull_meV_per_atom": 42, "magnetic_order": "ferrimagnetic", "kind_of_order_is_decided_in_this_method": false}, "notes_on_the_results": {"notes": ["At Co, a coarser mesh of k-points may change the gradient by up to a quarter, or by 0.04 × 10²¹ V/m² where it is small.", "The remaining notes are on the crystal's structure and ground state.", "The magnetic order is undecided, since the lowest states are too close to rank with confidence. DFT often gives a metal weak moments that the real one lacks, so this one's may not be real."]}, "run_times": {"this_property": ["r²SCAN single point with electric field gradients, 2 runs (19 atoms, spin-polarised): 52 s (256 k-points) and 77 s (8×8×8 k-mesh) on 16 vCPUs (AMD EPYC)."]}}